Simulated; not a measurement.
{"formula": "RbPbBeBr5", "space_group": "C2/c", "property": "Bader charges", "method": {"name": "r²SCAN+rVV10, with Bader's analysis of the density", "program": "our DFT code", "known_error": "In our tests on over 100 crystals, our DFT code's and VASP's mean charges of an element differed by 0.01 e in the median, and by about 0.3 e at most, in perchlorates, where our DFT code's match a calculation with all the electrons."}, "notes": ["Sites are numbered by element in the order of the structure's list, and are given only where an element's atoms differ by 0.05 e or more.", "A Bader charge is not an oxidation state: in a salt it's usually smaller, and in an alloy it also counts how the atoms share the space.", "Our own script averages the atoms' charges, and gives any maximum of the density on a bond between two like atoms of a non-metal or metalloid to those atoms.", "The values leave out spin–orbit coupling.", "The remaining notes are on the crystal's structure and ground state.", "Without spin–orbit coupling, the gap in r²SCAN+rVV10 of a halide of Tl or Pb is typically about 10% too narrow.", "With spin–orbit coupling a gap in r²SCAN+rVV10 is usually too narrow, so it needn't be nearer the real one than the gap without."], "values": {"mean_charges_e": {"Rb": 0.86, "Pb": 1.22, "Be": 1.69, "Br": -0.75}, "charges_of_unlike_sites_e": {"Br1": -0.64, "Br2": -0.78, "Br3": -0.78}, "mean_basin_volumes_Å3": {"Rb": 30.0, "Pb": 25.6, "Be": 2.2, "Br": 41.6}}, "structure": {"cell": {"a": 9.393, "b": 12.648, "c": 10.132, "beta": 115.51}, "sites": [["Rb", "4e", 0, 0.3653, 0.25], ["Pb", "4a", 0, 0, 0], ["Be", "4e", 0, 0.69, 0.25], ["Br", "4e", 0, 0.1086, 0.25], ["Br", "8f", 0.1224, 0.2144, 0.65], ["Br", "8f", 0.167, 0.4101, 0.9305]], "relaxed_in": "r²SCAN+rVV10", "starting_structure": "a calculated one from the Alexandria database"}, "ground_state": {"method": "r²SCAN+rVV10", "program": "our DFT code", "energy_above_hull_meV_per_atom": 66, "magnetic_order": "none"}, "notes_on_the_results": {"notes": ["The basins leave out 2% of the cell, where the density is under 0.001 electrons per bohr³."]}, "run_times": {"this_property": ["Our DFT code, r²SCAN+rVV10 single point with Bader charges (16 atoms, 84 k-points): 19 s on 16 vCPUs (Intel Xeon)."]}}